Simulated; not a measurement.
{"material": "amorphous Mg₀.₉Al₀.₁O₁.₀₅ on 4H-SiC", "family": "amorphous insulators on GaN and silicon carbide", "design": {"channel": "4H-SiC", "host": "Mg", "guest": "Al", "share": 0.1, "nitrogen": 0}, "what": "one cell of amorphous Mg₀.₉Al₀.₁O₁.₀₅", "formula": "Al6Mg58O67", "method": "Quenched from the melt with the learned potential PET-MAD, which also gave the vibrations, and relaxed with its cell in r²SCAN (our DFT code). The gap with vibrations is from one snapshot, so its difference from the gap at rest is noisy. A gap is at Γ. It passes over one filled level for every 20 anions, and up to as many empty ones that are spread over fewer than ten atoms. The optical permittivity is from r²SCAN in VASP.", "check_against_measurements": {"summary": "Barriers for holes were compared with 18 photoemission values from three groups, mostly of simple oxides on GaN. A change of insulator within one group's values was 0.63 eV off, against 1.03 eV for predicting no change, but among the metal oxides alone it was hardly better than predicting no change. Barriers for electrons failed the same check (1.6 eV off, no better than no change), and oxynitrides, the interface's own dipole and the other properties are unchecked.", "properties": {"barrier for holes": {"bar": "missed, with an error in a change of 0.63 eV, where 0.5 was allowed and predicting no change gives 1.03", "least_change_taken_as_resolved": "0.65 eV"}}, "failed": {"barrier for electrons": "an error in a change of 1.63 eV, against a bar of 0.50 and 1.60 for predicting no change"}}, "known_limit": "Against 12 measured cases on GaN and SiC, ten of this method's conduction edges were within about 0.8 eV, as often high as low. MgO's was about 3 eV too low, and that of an oxide of Al and Ti 1.5 eV too high. So a change in the barrier for electrons between insulators was no better than predicting none.", "caveats": ["By our own rule, a cell is partly crystallised if its cations' strongest Bragg peak is over half a perfect crystal's. Glassy ones have 0.15 to 0.4 of it, and some lie between.", "The hybrid's gaps of these glasses can miss those of real films by about 2 eV either way. Silica's is 9.9 eV against a measured 8.9 (Afanas'ev and Stesmans, 2000), and MgO's barriers on GaN are 2.3 eV for holes and 0.1 for electrons, against a measured 1.2 and 2.8 (Supardan and colleagues, 2019)."], "quench_ps": 14.4, "partly_crystallised": false, "density_g_cm3": 2.885, "optical_permittivity_zz": 2.842, "gap_ev": {"r2scan": 3.384, "hse06": 4.352, "dielectric_dependent_pbe0": 6.05, "dielectric_dependent_pbe0_with_vibrations": 5.818}, "cations": {"Al": {"anions_around": 4.0, "median_bond_angstrom": 1.767}, "Mg": {"anions_around": 4.483, "median_bond_angstrom": 2.026}}, "largest_force_left_ev_angstrom": 0.016, "structure_from_learned_potential": {"lattice_angstrom": [[11.517, 0.0, 0.0], [0.0, 11.517, 0.0], [0.0, 0.0, 11.517]], "sites_fractional": [["O", 0.8022, 0.1014, 0.9795], ["O", 0.8785, 0.9317, 0.1902], ["Al", 0.8073, 0.1261, 0.8251], ["O", 0.7261, 0.3275, 0.024], ["O", 0.3721, 0.5353, 0.8781], ["Mg", 0.3574, 0.3899, 0.955], ["O", 0.0987, 0.44, 0.7764], ["Mg", 0.7871, 0.7222, 0.5529], ["O", 0.3881, 0.0804, 0.751], ["Mg", 0.9175, 0.9938, 0.4701], ["O", 0.9884, 0.1024, 0.3571], ["Mg", 0.1155, 0.0905, 0.2521], ["Mg", 0.4747, 0.4819, 0.7522], ["Mg", 0.6661, 0.8418, 0.3678], ["O", 0.435, 0.5908, 0.219], ["Al", 0.665, 0.093, 0.0563], ["O", 0.7377, 0.574, 0.4822], ["Mg", 0.0863, 0.6725, 0.0769], ["Mg", 0.1276, 0.3664, 0.3523], ["O", 0.8951, 0.3067, 0.1849], ["Mg", 0.566, 0.341, 0.4577], ["Al", 0.7732, 0.265, 0.506], ["Mg", 0.6091, 0.2939, 0.911], ["Mg", 0.098, 0.1525, 0.4878], ["O", 0.3589, 0.0108, 0.0726], ["O", 0.8626, 0.5383, 0.8352], ["Mg", 0.5943, 0.0671, 0.3165], ["O", 0.5344, 0.16, 0.9983], ["O", 0.0639, 0.3299, 0.5066], ["Mg", 0.6082, 0.8032, 0.7027], ["Mg", 0.9734, 0.9514, 0.0508], ["O", 0.2246, 0.5158, 0.3667], ["O", 0.5145, 0.9189, 0.3488], ["O", 0.8745, 0.8306, 0.968], ["O", 0.6938, 0.1444, 0.1992], ["O", 0.4197, 0.6423, 0.4864], ["Mg", 0.2746, 0.1421, 0.6515], ["O", 0.2557, 0.2426, 0.9563], ["Mg", 0.902, 0.7942, 0.2872], ["Mg", 0.9625, 0.2526, 0.6465], ["Mg", 0.1318, 0.799, 0.8627], ["Mg", 0.4059, 0.1813, 0.1189], ["O", 0.3404, 0.8813, 0.5843], ["Mg", 0.8859, 0.4888, 0.494], ["Mg", 0.2262, 0.567, 0.7999], ["Mg", 0.6917, 0.5993, 0.8148], ["Mg", 0.7501, 0.4878, 0.0466], ["O", 0.74, 0.0054, 0.3987], ["O", 0.5436, 0.6445, 0.7322], ["O", 0.214, 0.9711, 0.3105], ["O", 0.213, 0.233, 0.2715], ["O", 0.1227, 0.8489, 0.0449], ["O", 0.321, 0.7885, 0.2278], ["Mg", 0.0075, 0.4768, 0.921], ["Mg", 0.3001, 0.7046, 0.5996], ["Mg", 0.4818, 0.9048, 0.0042], ["O", 0.2379, 0.6036, 0.0869], ["Mg", 0.3915, 0.171, 0.8865], ["O", 0.6575, 0.4857, 0.1968], ["O", 0.6607, 0.1608, 0.7874], ["Mg", 0.3593, 0.4798, 0.4979], ["O", 0.4559, 0.3151, 0.8245], ["Mg", 0.1158, 0.2749, 0.8416], ["O", 0.388, 0.3611, 0.1205], ["Mg", 0.9738, 0.6318, 0.7398], ["Mg", 0.5762, 0.2919, 0.6911], ["Mg", 0.4314, 0.6996, 0.8602], ["O", 0.4654, 0.7354, 0.0312], ["Mg", 0.8093, 0.3953, 0.7641], ["Mg", 0.0389, 0.7893, 0.558], ["O", 0.1085, 0.4128, 0.1873], ["O", 0.2761, 0.7378, 0.7804], ["Al", 0.3577, 0.6851, 0.1233], ["O", 0.5971, 0.9592, 0.6328], ["O", 0.6288, 0.9461, 0.0706], ["O", 0.837, 0.3677, 0.5996], ["O", 0.7003, 0.6383, 0.9899], ["O", 0.0003, 0.5947, 0.5702], ["O", 0.0807, 0.0903, 0.0867], ["O", 0.8581, 0.1445, 0.5512], ["O", 0.8825, 0.0135, 0.7585], ["Mg", 0.8829, 0.2537, 0.0178], ["O", 0.4213, 0.3537, 0.373], ["Mg", 0.5726, 0.6059, 0.5498], ["Mg", 0.2192, 0.9174, 0.4707], ["Mg", 0.265, 0.4751, 0.1934], ["Mg", 0.081, 0.6223, 0.3803], ["O", 0.6485, 0.4245, 0.7941], ["O", 0.2674, 0.5317, 0.6334], ["O", 0.112, 0.1745, 0.6954], ["O", 0.8971, 0.8165, 0.4591], ["O", 0.0584, 0.6437, 0.9053], ["Al", 0.3396, 0.2171, 0.3597], ["Mg", 0.4927, 0.8842, 0.5143], ["O", 0.4385, 0.1321, 0.2802], ["Mg", 0.2037, 0.0017, 0.0008], ["O", 0.6265, 0.7712, 0.5203], ["O", 0.9305, 0.5152, 0.3279], ["Mg", 0.8434, 0.081, 0.2667], ["O", 0.491, 0.8758, 0.8335], ["O", 0.0463, 0.7198, 0.2415], ["O", 0.0764, 0.9759, 0.5496], ["Mg", 0.1619, 0.8403, 0.2168], ["Mg", 0.7589, 0.8465, 0.0952], ["O", 0.0291, 0.3228, 0.9775], ["O", 0.1795, 0.7454, 0.4647], ["Mg", 0.5934, 0.6511, 0.1286], ["O", 0.7691, 0.738, 0.7264], ["O", 0.7302, 0.7341, 0.2412], ["Mg", 0.1175, 0.4617, 0.6074], ["O", 0.0147, 0.8021, 0.7275], ["Mg", 0.4936, 0.4351, 0.2282], ["Mg", 0.8668, 0.8546, 0.7993], ["Mg", 0.0557, 0.0029, 0.7207], ["Mg", 0.872, 0.6631, 0.9613], ["Mg", 0.7548, 0.5689, 0.3141], ["Mg", 0.7294, 0.3128, 0.2087], ["O", 0.1808, 0.964, 0.8343], ["Mg", 0.3277, 0.672, 0.3546], ["Mg", 0.3766, 0.9565, 0.2484], ["Mg", 0.5467, 0.0301, 0.77], ["O", 0.51, 0.4302, 0.5882], ["O", 0.8892, 0.2532, 0.8058], ["Mg", 0.1363, 0.2634, 0.0911], ["Al", 0.9612, 0.4435, 0.1913], ["O", 0.2762, 0.1641, 0.4885], ["O", 0.7209, 0.3319, 0.3797], ["O", 0.9193, 0.5389, 0.0757], ["Mg", 0.7053, 0.0584, 0.5644], ["O", 0.6308, 0.2133, 0.548], ["Mg", 0.3301, 0.9097, 0.7548]]}, "structure_after_r2scan": {"lattice_angstrom": [[11.468, -0.069, 0.019], [-0.069, 11.547, -0.075], [0.019, -0.075, 11.49]], "sites_fractional": [["O", 0.7995, 0.1018, 0.9777], ["O", 0.8789, 0.9315, 0.1909], ["Al", 0.8076, 0.1261, 0.8238], ["O", 0.7257, 0.3281, 0.0232], ["O", 0.3702, 0.5344, 0.8777], ["Mg", 0.3546, 0.3892, 0.9536], ["O", 0.0961, 0.4357, 0.7735], ["Mg", 0.7858, 0.7225, 0.5517], ["O", 0.3884, 0.0794, 0.7503], ["Mg", 0.918, 0.9952, 0.4702], ["O", 0.9911, 0.1029, 0.3584], ["Mg", 0.1182, 0.0896, 0.2528], ["Mg", 0.4743, 0.481, 0.7528], ["Mg", 0.6672, 0.8441, 0.3688], ["O", 0.4353, 0.5899, 0.2172], ["Al", 0.664, 0.0933, 0.0569], ["O", 0.7348, 0.5737, 0.4815], ["Mg", 0.0864, 0.6708, 0.0762], ["Mg", 0.1281, 0.3632, 0.352], ["O", 0.8957, 0.3064, 0.1841], ["Mg", 0.5707, 0.3454, 0.4569], ["Al", 0.7756, 0.2638, 0.5063], ["Mg", 0.608, 0.2929, 0.9103], ["Mg", 0.1004, 0.1528, 0.491], ["O", 0.3578, 0.0102, 0.074], ["O", 0.8613, 0.5379, 0.8347], ["Mg", 0.5956, 0.069, 0.3188], ["O", 0.5338, 0.1585, 0.9977], ["O", 0.0644, 0.3291, 0.5064], ["Mg", 0.6085, 0.8033, 0.7035], ["Mg", 0.9749, 0.9489, 0.0522], ["O", 0.2247, 0.5143, 0.3677], ["O", 0.5152, 0.9209, 0.3506], ["O", 0.8749, 0.8296, 0.9675], ["O", 0.6946, 0.1449, 0.1999], ["O", 0.4196, 0.6419, 0.4864], ["Mg", 0.2778, 0.1482, 0.6533], ["O", 0.2528, 0.2409, 0.9544], ["Mg", 0.9023, 0.7945, 0.2858], ["Mg", 0.9645, 0.2562, 0.6468], ["Mg", 0.1311, 0.7989, 0.8619], ["Mg", 0.4054, 0.1804, 0.1202], ["O", 0.3405, 0.8797, 0.5844], ["Mg", 0.8815, 0.4875, 0.4919], ["Mg", 0.2238, 0.5672, 0.8008], ["Mg", 0.6911, 0.5985, 0.8153], ["Mg", 0.7498, 0.4881, 0.0466], ["O", 0.7415, 0.0071, 0.3993], ["O", 0.5434, 0.6444, 0.7336], ["O", 0.2154, 0.971, 0.3118], ["O", 0.2164, 0.2321, 0.2709], ["O", 0.123, 0.848, 0.0452], ["O", 0.3222, 0.7871, 0.2289], ["Mg", 0.0066, 0.4762, 0.9179], ["Mg", 0.2988, 0.7038, 0.5995], ["Mg", 0.4805, 0.9046, 0.0051], ["O", 0.2368, 0.6017, 0.0871], ["Mg", 0.3899, 0.1699, 0.8872], ["O", 0.6582, 0.4856, 0.1975], ["O", 0.6615, 0.1623, 0.785], ["Mg", 0.359, 0.4803, 0.4977], ["O", 0.4533, 0.3131, 0.8235], ["Mg", 0.1126, 0.2733, 0.8419], ["O", 0.3882, 0.3597, 0.1181], ["Mg", 0.9698, 0.633, 0.7374], ["Mg", 0.5731, 0.2911, 0.6896], ["Mg", 0.4301, 0.6994, 0.8602], ["O", 0.4655, 0.7354, 0.0311], ["Mg", 0.8073, 0.393, 0.7658], ["Mg", 0.0378, 0.7906, 0.5571], ["O", 0.1093, 0.4109, 0.189], ["O", 0.2763, 0.7381, 0.7807], ["Al", 0.358, 0.6834, 0.1233], ["O", 0.5989, 0.9588, 0.6348], ["O", 0.6276, 0.9467, 0.073], ["O", 0.8374, 0.3686, 0.601], ["O", 0.7001, 0.6377, 0.9915], ["O", 0.9986, 0.5946, 0.568], ["O", 0.08, 0.0896, 0.0873], ["O", 0.8596, 0.1454, 0.5535], ["O", 0.8821, 0.0126, 0.758], ["Mg", 0.8822, 0.2543, 0.0165], ["O", 0.4253, 0.3556, 0.3709], ["Mg", 0.5711, 0.6069, 0.5511], ["Mg", 0.22, 0.9154, 0.4709], ["Mg", 0.2656, 0.4753, 0.1936], ["Mg", 0.0794, 0.6207, 0.3797], ["O", 0.6464, 0.4245, 0.7945], ["O", 0.2658, 0.5328, 0.6333], ["O", 0.1126, 0.1738, 0.6939], ["O", 0.8959, 0.817, 0.4581], ["O", 0.0601, 0.6425, 0.902], ["Al", 0.3427, 0.2193, 0.3598], ["Mg", 0.4935, 0.8841, 0.5154], ["O", 0.4405, 0.1325, 0.2805], ["Mg", 0.2032, 0.002, 0.001], ["O", 0.6261, 0.7715, 0.5206], ["O", 0.9292, 0.5166, 0.3264], ["Mg", 0.8457, 0.0825, 0.2668], ["O", 0.4907, 0.8761, 0.8341], ["O", 0.0465, 0.7198, 0.2417], ["O", 0.0773, 0.9748, 0.5492], ["Mg", 0.1639, 0.8396, 0.2166], ["Mg", 0.7577, 0.8479, 0.0948], ["O", 0.0295, 0.3256, 0.9792], ["O", 0.1789, 0.7442, 0.4641], ["Mg", 0.5935, 0.6517, 0.1305], ["O", 0.77, 0.7359, 0.7261], ["O", 0.7294, 0.7346, 0.2414], ["Mg", 0.1156, 0.4629, 0.6054], ["O", 0.0143, 0.8018, 0.7269], ["Mg", 0.4937, 0.435, 0.2265], ["Mg", 0.8666, 0.855, 0.7995], ["Mg", 0.0562, 0.0032, 0.7203], ["Mg", 0.8725, 0.6626, 0.9615], ["Mg", 0.7549, 0.5708, 0.3135], ["Mg", 0.7306, 0.3131, 0.2094], ["O", 0.1797, 0.9639, 0.8347], ["Mg", 0.3264, 0.6717, 0.3559], ["Mg", 0.3782, 0.9569, 0.2495], ["Mg", 0.5466, 0.0304, 0.7715], ["O", 0.5083, 0.4304, 0.5884], ["O", 0.8908, 0.2534, 0.807], ["Mg", 0.1352, 0.2626, 0.0909], ["Al", 0.9625, 0.4432, 0.1902], ["O", 0.2796, 0.1715, 0.4906], ["O", 0.7269, 0.3327, 0.3809], ["O", 0.9213, 0.5393, 0.0755], ["Mg", 0.7049, 0.0603, 0.5659], ["O", 0.6304, 0.2141, 0.5456], ["Mg", 0.3295, 0.9102, 0.7545]]}, "run_times": ["r²SCAN and HSE06 on the channel's crystal in our DFT code (8 atoms): 8 s on 16 vCPUs (Intel Xeon).", "melt, quench and vibrations of the glass with PET-MAD, 6 runs (131 atoms): 1,140 to 2,102 s each on 4 vCPUs (AMD EPYC, Intel Xeon).", "r²SCAN relaxation of the glass in our DFT code, 6 runs (131 atoms): 103 to 447 s each on 16 vCPUs (AMD EPYC, Intel Xeon).", "levels of the glass in our DFT code, once with HSE06 and twice with dielectric-dependent PBE0, 6 runs (131 atoms): 285 to 595 s each on 16 vCPUs (AMD EPYC).", "melt and quench of the insulator on the channel with PET-MAD, 10 runs (303 atoms): 625 to 1,779 s each on 16 vCPUs (AMD EPYC, Intel Xeon).", "r²SCAN relaxation of the stack in our DFT code, 10 runs (399 atoms): 185 to 475 s each on 16 vCPUs (Intel Xeon)."]}